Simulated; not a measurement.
{"formula": "NiAl6Ge2", "space_group": "P-62m", "property": "optical response and colour of a metal", "method": {"name": "r²SCAN", "program": "dft", "known_error": "In our tests on 21 metals, its reflectance near 633 nm missed the measured one by 4 percentage points in the median, but by 19 to 28 in copper, TiN and AuAl₂, and in an earlier test by 38 in VN."}, "notes": ["The spectrum is that of independent particles, without local fields or spin–orbit coupling. The free electrons' damping isn't calculated, but taken as 0.1 eV. The transitions between bands are smeared by 0.1 eV, and their lifetimes, which would smooth peaks and dips, are left out.", "A reflectance is a flat surface's at normal incidence, and the colour is that of its mirror reflection in daylight. They and ε are means over polarisations. The film is free-standing and has that mean ε, and the sunlight is AM1.5G. The sphere is far smaller than the wavelength, and a value for a range is a mean over photon energy.", "The lowest plasmon is taken as the first energy at which ε₁ rises through zero with an ε₂ under 2, or under 5 if that zero is sharp. The strongest peak of energy loss can lie far higher. Over 8 eV ε₁ often grazes zero, so the plasmon can be many eV wide, and another zero could have counted. Its energy hasn't been tested against measurement."], "values": {"unscreened_plasma_energy_of_free_electrons_eV": 5.69, "least_unscreened_plasma_energy_over_polarisations_eV": 4.97, "polarisation_of_plasmon_and_onset": "along c", "lowest_plasmon_eV": 16.87, "interband_onset_eV": null, "reflectance_percent": {"450 nm": 69, "550 nm": 67, "633 nm": 66, "650 nm": 66}, "permittivity_at_633_nm": {"ε1": 1.2, "ε2": 47}, "interband_ε2": {"0.5 eV": 60, "0.75 eV": 48, "1 eV": 48, "1.25 eV": 44, "1.5 eV": 46, "2 eV": 48, "3 eV": 29, "5 eV": 5.7}, "colour_CIELAB": {"L*": 86, "a*": 1, "b*": -1, "C*": 2}, "sunlight_absorbed_by_an_opaque_piece_percent": 32, "daylight_through_a_10_nm_film_percent": 9, "width_of_hyperbolic_range_eV": 0.0, "absorption_of_a_small_sphere_in_water_um2_per_um3": {"400 to 700 nm": 7.0, "700 to 1350 nm": 3.0}, "mean_interband_ε2_from_800_to_2500_nm": 48}, "structure": {"cell": {"a": 6.605, "c": 3.782}, "sites": [["Ni", "1a", 0, 0, 0], ["Al", "3f", 0.3727, 0, 0], ["Al", "3g", 0.7593, 0, 0.5], ["Ge", "2d", "1/3", "2/3", 0.5]], "relaxed_in": "r²SCAN", "starting_structure": "a calculated one from the Alexandria database"}, "ground_state": {"method": "r²SCAN", "program": "dft", "energy_above_hull_meV_per_atom": 80, "magnetic_order": "none"}, "notes_on_the_results": {"notes": ["The free electrons' plasma energy is 5.69 eV (5.0 across c and 6.9 along c). The plasmon is given for light polarised along c, where the crystal conducts best. That polarisation's ε₁ first rises through zero at 2.47 eV, but with an ε₂ of 25 that is too damped to count as a plasmon. The lowest zero that is sharp, or has little loss, is the plasmon at 16.87 eV.", "For light polarised along c, the ε₂ of the transitions between bands is already over 1 at 0.3 eV, the lowest energy that is looked at, so no onset is given. A clear window, in which it stays under 1 just above the plasmon, is looked for only where the plasmon lies under 5 eV.", "At 633 nm, by axis, ε is 5.5 + 54i across c and −7.5 + 33i along c.", "The absorption of a small sphere of it in water has no strong, clear peak between 0.5 and 5 eV, but rises to 40 μm² per μm³ by 5 eV. The sphere's plasmon needs ε₁ near −3.5 and a small ε₂.", "From 0.82 eV to 2.02 eV, ε₁ is negative for one polarisation and positive for another, and that is the widest of several such stretches. But to count as hyperbolic it has to be larger in size than ε₂ in both, and no such range is 0.05 eV wide. Within that stretch it comes nearest at 1.64 eV, where ε is 8.0 + 51i across c and −6.5 + 41i along c."]}, "run_times": {"this_property": ["r²SCAN single point with independent-particle optics (9 atoms, 588 k-points, 83 bands, k·p interpolation between the k-points): 50 s on 4 vCPUs (AMD EPYC)."]}}